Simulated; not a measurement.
{"formula": "CsCaNdBr6", "space_group": "P-31c", "property": "band gap", "method": {"name": "HSE06, without phonons or spin–orbit coupling", "program": "our DFT code"}, "notes": ["HSE06's band edges were sought on its k-mesh, at points where the ground state's bands lie at or near their edges, and where its own levels pointed to a narrower gap. So a place that symmetry doesn't fix is usually taken from those bands, and is only rough.", "Real 4f levels can lie within the gap, and absorb light below it.", "Coordinates of k are in the reciprocal axes of the conventional cell.", "The remaining notes are on the crystal's structure and ground state.", "Nd is calculated as trivalent, with its 4f electrons held in the core, so their moment and levels are left out. Its PAW file is pslibrary's, regenerated with an added f projector that was set by agreement with VASP."], "values": {"band_gap_eV": 5.69, "gap_type": "indirect, but nearly direct", "valence_top_at": "near k = (0.31, 0, 0)", "conduction_bottom_at": "near k = (0.22, 0.22, 0.11)", "least_direct_gap_eV": 5.7, "least_direct_gap_at": "near k = (0.33, 0, 0)"}, "structure": {"cell": {"a": 7.571, "c": 14.785}, "sites": [["Cs", "2b", 0, 0, 0], ["Ca", "2c", "1/3", "2/3", 0.25], ["Nd", "2d", "2/3", "1/3", 0.25], ["Br", "12i", -0.0009, 0.389, 0.6352]], "relaxed_in": "r²SCAN+rVV10", "starting_structure": "a calculated one from the Alexandria database"}, "ground_state": {"method": "r²SCAN+rVV10", "program": "our DFT code", "energy_above_hull_meV_per_atom": 52, "band_gap_eV": 4.94, "magnetic_order_without_4f_moments": "none"}, "notes_on_the_results": {"notes": ["At their nearest, the two edges' k-points lie 0.19 Å⁻¹ apart."], "on_the_method": {"known_error": "In our tests on ten ionic halides to which it gave 4 to 6 eV, HSE06 was 1.1 to 2.6 eV narrower than the measured band gap."}}, "run_times": {"this_property": ["Our DFT code, HSE06 single point with band energies (18 atoms, 12 k-points, bands at 5 k-points): 3.5 min on 16 vCPUs (Intel Xeon)."]}}